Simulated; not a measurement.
{"film": "amorphous Al₃O₃N", "guest": "Tl", "charge": "+1", "method": "Plane-wave PAW DFT in our DFT code, at Γ, in fixed periodic cells with one added atom of the guest. Many starts were proposed by a learned potential, and r²SCAN found every structure here, with a cutoff of 330 eV, coarse grids and a held total spin. Energies are single points at those structures, with a free spin and the program's search for lower electronic states, in r²SCAN, r²SCAN+rVV10 and PBEsol at 570 eV, and in HSE06 and DD-PBE0 at 510 eV. (The cutoffs are smooth, and the program's warnings quote their upper ends, 10% higher.) Another method may prefer another site, spin or path than r²SCAN's. DD-PBE0 is PBE0 with 1/ε∞ of exact exchange, here 0.31. A full shell with a wide gap was tested for a magnetic state only in r²SCAN. There is no spin–orbit coupling, and no thermal or zero-point term. A cell's highest filled and lowest empty Kohn–Sham levels are given where they lie at the guest, shifted for its images, which can put them outside the gap.", "cells": "The film is modelled by 6 periodic cells, with no surface, which were chosen from 12 for a low energy and a wide gap. First the learned potential PET-MAD-S 1.6 quenched them from the melt at a median rate of about 60 K/ps, with springs to keep hot anions from pairing. r²SCAN, in an earlier build of our DFT code, then aged each by keeping whichever of over 100 local disturbances lowered it, and r²SCAN+rVV10 relaxed it to zero stress. This record uses 2 of them.", "check_against_measurements": "This film and charge haven't been checked. In the method's main check, which it missed, singly charged ions' barriers in SiO₂ and As₂Se₃ were about a quarter too low. Six looser comparisons were from 56% too low to 31% too high, and four disputed or doubtful measurements were missed by factors of 2 to 9.", "known_errors": "Cells' barriers scatter by a median 21% of their mean. A missed chain leaves a barrier too high, and a missed site too low. Searched twice as hard from another seed, 11 barriers under 2.8 eV moved by a mean of 7% (37% at worst). Higher ones are usually too high: 11 moved by a mean of 12% (39% at worst), mostly downwards. The RPA, at r²SCAN's structures, differed from 113 full shells' barriers by a mean of 4%, and VASP's r²SCAN from 14 barriers by 1%. In cells four times as large, 9 barriers at charge +1 moved by a mean of 1.4%, and 3 other saddles weren't found again. Real films have rarer and deeper traps, and other defects, than a few small cells do.", "film_alone": {"atoms_in_a_cell": {"Al": 48, "N": 16, "O": 48}, "density_g_per_cm3": 3.19, "r²SCAN_permittivity_at_Γ_as_a_median_of_three_cells": {"static": 8.93, "optical": 3.19}, "gap_at_Γ_eV": {"r²SCAN": 3.8, "r²SCAN+rVV10": 3.74, "PBEsol": 3.14, "HSE06": 4.7, "DD-PBE0": 5.99}}, "definitions": "A cell's barrier is the highest top on the lowest chain of hops found that takes the guest from its lowest site to a site at least 10 Å away, and counts from the lowest site. The search, in r²SCAN, pulled the guest from the low sites in many directions, ran elastic bands between some of them, converged the saddles that mattered, and relaxed to both sides of each. The other methods were run only at the first site and r²SCAN's one or two highest tops, so they can miss their own highest. It's that atom's own barrier, with no field and no other defect. The charge is the whole cell's, and the barrier has no correction for its images. The film's strain energy is that of its atoms as they stand, with the guest taken away, over the untouched film. Its lasting change compares the last site with the first, each emptied and relaxed. Two of the film's atoms count as bonded up to 0.33 Å over their covalent radii's sum, unless both are Si, Ge, B or P and they share two or more N, O or C neighbours. A bond is listed as broken or made only if their distance also changes by over 0.5 Å, and a metal's contacts with metals, Si or Ge aren't listed.", "this_charge's_mean_energy_over_the_stablest_at_mid-gap_eV": {"r²SCAN": 0.0, "HSE06": 0.0}, "mean_barrier_eV": {"r²SCAN": 4.01, "r²SCAN+rVV10": 4.0, "PBEsol": 3.56, "HSE06": 3.96, "DD-PBE0": 4.01}, "methods_spread_percent_of_r²SCAN's": 11, "methods_agree_on_the_cells'_order": true, "rates": {"about": "log₁₀ of the rate a second of such a move, from each method's mean barrier, with an assumed prefactor of 10¹³ a second, no field, and the film and the charge unchanged. An error of 0.2 eV is 1.5 powers of ten at 400 °C.", "100 °C": {"r²SCAN": -41.2, "r²SCAN+rVV10": -41.0, "PBEsol": -35.1, "HSE06": -40.5, "DD-PBE0": -41.2, "r²SCAN's_slowest_and_fastest_cells": [-47.6, -34.8]}, "400 °C": {"r²SCAN": -17.0, "r²SCAN+rVV10": -16.9, "PBEsol": -13.7, "HSE06": -16.6, "DD-PBE0": -17.0, "r²SCAN's_slowest_and_fastest_cells": [-20.6, -13.5]}}, "by_cell": {"cell 1": {"search": "8 paths that a learned potential proposed, 508 pulls and 19 bands met 148 sites and 52 converged saddles, in 16,340 force calls, of which the last 4,705 gained little or nothing.", "barrier_eV": {"r²SCAN": 4.48, "r²SCAN+rVV10": 4.46, "PBEsol": 3.87, "HSE06": 4.4, "DD-PBE0": 4.45}, "r²SCAN": {"lowest_site": {"film's_bonds_changed": {"broken": {"Al–N": 5, "Al–O": 6}, "made": {"Al–N": 4, "Al–O": 5}}, "neighbours_Å": "O 2.51, Al 3.06, Al 3.16", "guest's_Bader_charge_e": 0.64, "cell's_moment_μB": 0, "film's_strain_energy_eV": 1.27, "atoms_within_3.6_Å_of_the_guest_xyz": "O -0.46 -0.36 2.44; O 1.17 -2.27 0.97; N -2.59 0.59 -1.04; N 2.47 1.22 -0.85; Al 1.19 0.04 2.74; N -1.48 -2.52 -0.66; Al 1.53 1.27 -2.33; O -0.11 2.13 -2.28; Al -2.38 -1.24 -1.67; Al 0.18 -3.15 -0.15; Al -2.74 1.72 0.47; O 2.76 -0.07 1.78; Al 3.37 0.05 0.11; O 1.48 -0.42 -3.05; O 3.02 -1.59 -0.71; Al -1.92 1.75 -2.33; O 1.06 1.81 2.84; Al -1.87 0.49 2.98; O -3.11 0.41 1.72"}, "highest_top": {"distance_from_the_lowest_site_Å": 5.4, "film's_bonds_changed_since_then": {"broken": {"Al–O": 7, "Al–N": 3}, "made": {"Al–O": 10, "Al–N": 5}}, "neighbours_Å": "O 2.35, O 2.43, O 2.53, O 2.61, Al 2.63, Al 2.64, O 2.64", "guest's_Bader_charge_e": 0.61, "cell's_moment_μB": 0, "highest_filled_level": {"over_the_film's_valence_edge_eV": -0.23, "share_on_the_guest": 0.21}, "film's_strain_energy_eV": 4.64, "atoms_within_3.6_Å_of_the_guest_xyz": "O -1.29 1.08 1.64; O 0.08 -2.15 1.12; O -0.70 0.10 -2.43; O -2.25 -1.29 -0.27; Al 2.48 -0.20 -0.83; Al -1.27 2.29 0.34; O 2.35 -0.72 0.95; O 1.71 -1.34 -1.90; O -2.33 1.55 -0.88; Al -2.27 -0.52 -1.89; Al -0.02 -1.54 -2.67; O 0.41 3.06 0.02; O 1.72 1.67 2.04; Al -1.33 -2.98 0.11; Al -0.66 -1.74 2.69; Al 2.08 2.53 0.43; N -0.22 -3.05 -1.46; Al 1.83 -2.37 1.77; O 1.00 -0.95 3.21; N 3.09 1.55 -0.74"}, "hops": [{"top_eV": 2.78, "neighbours_at_the_top_Å": "N 2.26, Al 2.48, O 2.56, N 2.72, Al 2.86", "next_site_eV": 0.92, "neighbours_there_Å": "N 2.32, N 2.60, O 2.63, Al 2.67, O 2.68, Al 2.98", "guest_moves_Å": 1.6, "film's_largest_move_Å": 2.3}, {"top_eV": 3.16, "neighbours_at_the_top_Å": "N 2.35, O 2.49, O 2.61, O 2.70, Al 2.78, Al 2.87, Al 2.94", "next_site_eV": 2.3, "neighbours_there_Å": "N 2.47, Al 2.64, O 2.64, O 2.68, Al 2.73, Al 3.08", "guest_moves_Å": 1.8, "film's_largest_move_Å": 2.0}, {"top_eV": 4.23, "neighbours_at_the_top_Å": "O 2.32, O 2.38, O 2.39, O 2.54, O 2.56, Al 2.61, O 2.67", "next_site_eV": 3.16, "neighbours_there_Å": "O 2.38, O 2.39, O 2.39, O 2.66, O 2.68, Al 2.69, Al 2.81, Al 2.97", "guest_moves_Å": 4.9, "film's_largest_move_Å": 1.8, "lesser_sites_passed": 3}, {"top_eV": 4.48, "neighbours_at_the_top_Å": "O 2.35, O 2.43, O 2.53, O 2.61, Al 2.63, Al 2.64, O 2.64", "next_site_eV": 1.33, "neighbours_there_Å": "O 2.36, Al 2.72, Al 2.97", "guest_moves_Å": 3.1, "film's_largest_move_Å": 2.0, "lesser_sites_passed": 4}, {"top_eV": 2.09, "neighbours_at_the_top_Å": "O 2.46, O 2.60, O 2.63, O 2.65, Al 2.86", "next_site_eV": 1.68, "neighbours_there_Å": "O 2.44, O 2.45, O 2.54, Al 2.94", "guest_moves_Å": 1.2, "film's_largest_move_Å": 1.9, "lesser_sites_passed": 2}, {"top_eV": 4.36, "neighbours_at_the_top_Å": "O 2.21, O 2.51, N 2.54, O 2.57, Al 2.68, Al 2.72", "next_site_eV": 4.03, "neighbours_there_Å": "N 2.51, O 2.53, O 2.54, O 2.55, O 2.62, Al 2.66, O 2.69, Al 2.83, Al 2.90", "guest_moves_Å": 3.2, "film's_largest_move_Å": 1.4, "lesser_sites_passed": 1}], "film's_bonds_changed_at_the_end": {"broken": {"Al–N": 5, "Al–O": 2}, "made": {"Al–N": 6, "Al–O": 6}}, "lasting_change_in_the_film_eV": 0.09}}, "cell 2": {"search": "4 paths that a learned potential proposed, 592 pulls and 18 bands met 125 sites and 46 converged saddles, in 17,648 force calls, of which the last 4,239 gained little or nothing.", "barrier_eV": {"r²SCAN": 3.54, "r²SCAN+rVV10": 3.54, "PBEsol": 3.24, "HSE06": 3.52, "DD-PBE0": 3.56}, "r²SCAN": {"lowest_site": {"film's_bonds_changed": {"broken": {"Al–N": 1, "Al–O": 2}, "made": {"Al–O": 5, "Al–N": 1}}, "neighbours_Å": "O 2.54, N 2.73, Al 2.96, Al 2.97", "guest's_Bader_charge_e": 0.67, "cell's_moment_μB": 0, "highest_filled_level": {"over_the_film's_valence_edge_eV": -0.32, "share_on_the_guest": 0.24}, "film's_strain_energy_eV": 1.27, "atoms_within_3.6_Å_of_the_guest_xyz": "O -0.15 0.29 -2.52; N 0.31 2.59 0.83; O 2.68 -0.60 0.07; O -1.97 1.77 -0.91; O -1.68 -1.78 1.42; O 1.07 -1.97 1.82; Al -1.82 0.60 -2.21; Al -0.05 -2.86 0.77; Al -0.02 1.70 2.44; O -2.74 -0.56 -1.16; O 1.35 0.52 2.69; O -1.67 1.03 2.39; O 1.51 -1.85 -2.14; Al 2.53 -0.62 1.94; Al -2.51 -2.10 -0.18; Al -0.83 3.17 -0.65; Al 1.40 -0.30 -3.02; N -1.05 -3.08 -0.80; Al 1.92 2.91 0.01; Al -2.27 -0.64 2.69; Al 2.66 -2.33 -0.60"}, "highest_top": {"distance_from_the_lowest_site_Å": 4.5, "film's_bonds_changed_since_then": {"broken": {"Al–O": 8, "Al–N": 1}, "made": {"Al–O": 5, "Al–N": 1}}, "neighbours_Å": "N 2.36, O 2.39, O 2.41, O 2.54, Al 2.57", "guest's_Bader_charge_e": 0.53, "cell's_moment_μB": 0, "highest_filled_level": {"over_the_film's_valence_edge_eV": 0.44, "share_on_the_guest": 0.29}, "film's_strain_energy_eV": 2.68, "atoms_within_3.6_Å_of_the_guest_xyz": "N 1.89 1.40 0.10; O 1.51 -1.40 -1.21; O -1.22 2.03 0.40; O -0.08 -2.46 0.65; Al -0.18 -2.24 -1.25; O -2.41 -0.85 1.03; Al 0.49 2.68 0.45; Al -1.20 2.11 -1.47; O -0.76 -0.22 2.76; Al -1.21 -1.74 1.97; O -1.90 -1.79 -1.53; Al 3.04 -0.16 0.09; Al -2.41 1.00 1.60; O -1.76 0.81 -2.61; Al 1.91 2.15 -1.69; N 0.37 3.12 -1.38; Al 1.64 -2.82 1.24"}, "hops": [{"top_eV": 1.96, "neighbours_at_the_top_Å": "O 2.27, Al 2.54, O 2.65, O 2.66, O 2.68, Al 2.90", "next_site_eV": 0.93, "neighbours_there_Å": "O 2.43, O 2.45, O 2.65, Al 2.73, Al 2.79, Al 2.96, Al 2.96", "guest_moves_Å": 1.5, "film's_largest_move_Å": 1.6, "lesser_sites_passed": 2}, {"top_eV": 2.89, "neighbours_at_the_top_Å": "O 2.44, O 2.44, O 2.56, O 2.56, Al 2.59, O 2.65, N 2.66, Al 2.79", "next_site_eV": 2.36, "neighbours_there_Å": "O 2.29, O 2.63, Al 2.67, N 2.69, O 2.70, Al 2.77, Al 3.03", "guest_moves_Å": 3.8, "film's_largest_move_Å": 2.0}, {"top_eV": 3.54, "neighbours_at_the_top_Å": "N 2.36, O 2.39, O 2.41, O 2.54, Al 2.57", "next_site_eV": 0.83, "neighbours_there_Å": "O 2.37, O 2.49, N 2.63, O 2.67, Al 2.79, Al 2.93", "guest_moves_Å": 3.6, "film's_largest_move_Å": 2.1, "lesser_sites_passed": 1}, {"top_eV": 3.43, "neighbours_at_the_top_Å": "O 2.39, O 2.40, O 2.44, O 2.49, Al 2.56, Al 2.64", "next_site_eV": 1.61, "neighbours_there_Å": "O 2.36, O 2.52, Al 2.61, O 2.65, O 2.70", "guest_moves_Å": 3.9, "film's_largest_move_Å": 0.8, "lesser_sites_passed": 2}, {"top_eV": 1.84, "neighbours_at_the_top_Å": "O 2.33, O 2.57, Al 2.59, Al 2.64, O 2.66, Al 2.79", "next_site_eV": 0.85, "neighbours_there_Å": "O 2.45, O 2.47, O 2.69, Al 2.74, Al 2.81, Al 2.95, Al 2.97", "guest_moves_Å": 1.5, "film's_largest_move_Å": 1.5, "lesser_sites_passed": 1}, {"top_eV": 1.66, "neighbours_at_the_top_Å": "O 2.41, N 2.50, O 2.54, Al 2.73, Al 2.88", "next_site_eV": 1.0, "neighbours_there_Å": "N 2.37, O 2.49, O 2.52, O 2.67, Al 2.80", "guest_moves_Å": 0.7, "film's_largest_move_Å": 1.1}], "film's_bonds_changed_at_the_end": {"broken": {"Al–O": 7, "Al–N": 2}, "made": {"Al–O": 8, "Al–N": 1}}, "lasting_change_in_the_film_eV": -0.05}}}, "run_times": ["further relaxations at one charge, in r²SCAN at the searches' cutoff, in our DFT code, 2 runs (113 atoms): 43 s each on one H100.", "a stretch of the search for hops, in r²SCAN at the searches' cutoff, in our DFT code, 5 runs (113 atoms): 284 to 1,405 s each on one H100.", "searches for saddles and their ends with a learned potential, and not DFT, 4 runs (113 atoms): 375 to 554 s each on one shared H100.", "saddles from proposed paths, in r²SCAN at the searches' cutoff, in our DFT code, 2 runs (113 atoms): 68 to 128 s each on one H100.", "bands that could complete a lower chain, in r²SCAN at the searches' cutoff, in our DFT code (113 atoms): 39 s on one H100.", "single points in r²SCAN, with the search for lower states, in our DFT code, 8 runs (112 to 113 atoms): 96 to 290 s each on 8 vCPUs (AMD EPYC 9755).", "single points in r²SCAN, then r²SCAN+rVV10, then PBEsol, with the search for lower states, in our DFT code, 6 runs (113 atoms): 67 to 92 s each on 8 vCPUs (AMD EPYC 9755).", "single points in HSE06, then DD-PBE0, with the search for lower states, in our DFT code, 6 runs (113 atoms): 14 to 17 s each on one H100.", "relaxations of the film with the guest taken out, in r²SCAN at the searches' cutoff, in our DFT code, 2 runs (112 atoms): 356 to 393 s each on 4 vCPUs (AMD EPYC 9755)."]}